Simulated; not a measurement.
{"formula": "MnSb", "space_group": "P6_3/mmc", "property": "Mössbauer parameters", "of": {"nucleus": "121Sb"}, "method": {"name": "r²SCAN", "program": "dft", "known_error": "In our tests its isomer shifts missed 16 measured ones by 0.5 mm/s on average, and its quadrupole couplings missed 83 measured ones of various elements, three of them Sb's, by 10% in the median."}, "notes": ["The parameters are for atoms at rest. The coupling is eQVzz, for a tabulated quadrupole moment Q of −543 mb (Stone, IAEA, INDC(NDS)-0833, 2021).", "The hyperfine field rests on the calculated magnetic order, leaves out its orbital and dipolar parts, and isn't given as a value. At Sb in Pd₂MnSb it was 15% too large (Phys. Rev. C 13, OSTI 7362589).", "The isomer shift is against InSb, from the density at the nucleus by a straight line that is fitted to measured shifts. In our tests that line put InSb itself at +0.47 mm/s, and not at zero. How well it ranks similar crystals hasn't been tested.", "Spin–orbit coupling is left out, which can move the gradients at and beside Sb. In our tests it moved some heavy elements' by next to nothing, and Bi's in Bi₂Se₃ by over half.", "The gradients are those of the magnetic state, whose order, uneven filling of the orbitals or slight distortion can give a site a gradient or an asymmetry that the structure's symmetry forbids.", "The remaining notes are on the crystal's structure and ground state.", "r²SCAN can give a metal moments that are too large, or that the real one lacks, and can choose the wrong order.", "r²SCAN's large moments on Mn made several metals' volumes over 5% too large in our tests."], "values": {"sites": {"Sb": {"isomer_shift_mm_per_s": -0.11, "quadrupole_coupling_mm_per_s": -1.69, "Vzz_1e21_V_per_m2": 3.85, "asymmetry": 0, "Vzz_axis": "along c", "contact_hyperfine_field_T": null}}}, "structure": {"cell": {"a": 4.147, "c": 5.804}, "sites": [["Mn", "2a", 0, 0, 0], ["Sb", "2c", "1/3", "2/3", 0.25]], "relaxed_in": "r²SCAN", "starting_structure": "a measured one from the Crystallography Open Database"}, "ground_state": {"method": "r²SCAN", "program": "dft", "energy_above_hull_meV_per_atom": 0, "magnetic_order": "ferromagnetic"}, "notes_on_the_results": {"notes": ["At Sb the calculation gives a contact hyperfine field of +64.6 T, counted as positive along the crystal's net spin moment.", "By Löwdin's projections, Sb's valence shell holds 1.77 s and 3.88 p electrons, of which the p orbital along the axis of Vzz holds 1.27 electrons, and the two across it 1.31 each on average. These counts move charge from anions to cations, so they compare only between sites with like neighbours, and to about 0.03 electron. So small an imbalance says little about the gradient. In a few test crystals an s electron was worth about −19 mm/s of shift, and a p electron +1."]}, "run_times": {"this_property": ["r²SCAN single point with electric field gradients, 2 runs (4 atoms, spin-polarised): 26 s (5,600 k-points) and 56 s (13,851 k-points) on 16 vCPUs.", "r²SCAN single point (4 atoms, 3,072 k-points, spin-polarised): 29 s on 4 vCPUs (AMD EPYC).", "Together these used 24 vCPU-minutes."]}}